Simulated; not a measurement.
{"formula": "La2RuRh3Sb4", "space_group": "P-4m2", "property": "Bader charges", "method": {"name": "r²SCAN, with Bader's analysis of the density", "program": "our DFT code", "known_error": "In our tests on over 100 crystals, our DFT code's and VASP's mean charges of an element differed by 0.01 e in the median, and by about 0.3 e at most, in perchlorates, where our DFT code's match a calculation with all the electrons."}, "notes": ["Sites are numbered by element in the order of the structure's list, and are given only where an element's atoms differ by 0.05 e or more.", "A Bader charge is not an oxidation state: in a salt it's usually smaller, and in an alloy it also counts how the atoms share the space.", "Our own script averages the atoms' charges, and gives any maximum of the density on a bond between two like atoms of a non-metal or metalloid to those atoms.", "Electrons between the atoms, as in an electride, count as an atom's unless the density has a maximum there.", "The values leave out spin–orbit coupling."], "values": {"mean_charges_e": {"La": 1.58, "Ru": -0.57, "Rh": -0.89, "Sb": 0.02}, "charges_of_unlike_sites_e": {"Rh1": -0.7, "Rh2": -0.98, "Sb1": 0.11, "Sb2": 0.11, "Sb3": -0.08}, "mean_basin_volumes_Å3": {"La": 22.3, "Ru": 20.9, "Rh": 21.0, "Sb": 22.1}}, "structure": {"cell": {"a": 4.527, "c": 10.574}, "sites": [["La", "2g", 0, 0.5, 0.2491], ["Ru", "1a", 0, 0, 0], ["Rh", "1b", 0.5, 0.5, 0], ["Rh", "2g", 0, 0.5, 0.623], ["Sb", "1c", 0.5, 0.5, 0.5], ["Sb", "1d", 0, 0, 0.5], ["Sb", "2g", 0, 0.5, 0.8689]], "relaxed_in": "r²SCAN", "starting_structure": "a calculated one from the Alexandria database"}, "ground_state": {"method": "r²SCAN", "program": "our DFT code", "energy_above_hull_meV_per_atom": 18, "magnetic_order": "none"}, "run_times": {"this_property": ["Our DFT code, r²SCAN single point with Bader charges (10 atoms, 384 k-points): 48 s on 4 vCPUs (AMD EPYC)."]}}